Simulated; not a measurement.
{"formula": "ZrTa5", "space_group": "Cmmm", "property": "plasma frequency and Fermi velocity", "method": {"name": "r²SCAN", "program": "The DFT code and BoltzTraP2 26.3.1", "known_error": "In our tests on 28 metals, its plasma frequencies missed the measured ones by 13% in the median and were mostly too high, most of all in the magnets Fe and FeSn, at 1.7 and 2.6 times the measured."}, "notes": ["BoltzTraP2 interpolated the bands from 2106 irreducible k-points. The sums over the Fermi surface are at 300 K, without spin–orbit coupling. The plasma frequency is Drude's, unscreened. All electrons are taken to have one mean free path λ, which isn't calculated. Correlations that make electrons heavier are left out."], "values": {"plasma_frequency_eV": 6.42, "rms_fermi_velocity_1e5_m_per_s": 4.56, "resistivity_times_mean_free_path_1e-16_ohm_m2": 5.89, "lowest_plasma_frequency_eV": 5.63, "highest_plasma_frequency_eV": 7.46, "resistivity_times_mean_free_path_along_best_axis_1e-16_ohm_m2": 4.33, "resistivity_times_mean_free_path_along_worst_axis_1e-16_ohm_m2": 7.32}, "structure": {"cell": {"a": 4.741, "b": 14.21, "c": 3.345}, "sites": [["Zr", "2a", 0, 0, 0], ["Ta", "2c", 0.5, 0, 0.5], ["Ta", "4i", 0, 0.3347, 0], ["Ta", "4j", 0, 0.1752, 0.5]], "relaxed_in": "r²SCAN", "starting_structure": "a calculated one from the Alexandria database"}, "ground_state": {"method": "r²SCAN", "program": "dft", "energy_above_hull_meV_per_atom": 102, "magnetic_order": "none"}, "notes_on_the_results": {"notes": ["The plasma frequency is 7.46 eV along c, 6.02 along b and 5.63 along a, with a root mean square of 6.42. On their own k-mesh, these sums have 1.42 states per eV and atom at the Fermi level.", "The resistivity times λ is 4.33 × 10⁻¹⁶ Ω m² along c, 7.04 along b and 7.32 along a, with a harmonic mean of 5.89."]}, "run_times": {"this_property": ["r²SCAN single point with band energies (6 atoms, 384 k-points, bands at 126 k-points): 12 s on 4 vCPUs (AMD EPYC).", "r²SCAN single point with band energies, 7 runs (6 atoms, 384 k-points): from 7 s (bands at 320 k-points) to 14 s (bands at 1,053 k-points) on 16 vCPUs (AMD EPYC), summing to 69 s.", "BoltzTraP2, band interpolation and Boltzmann transport, 4 runs (6 atoms, 9 bands): from 9 s (126 irreducible k-points) to 26 s (2,106 irreducible k-points) on 4 vCPUs (Intel Xeon), summing to 54 s.", "Together these used 23 vCPU-minutes."]}}